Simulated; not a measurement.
{"formula": "Sc6RhTe2", "space_group": "P-62m", "property": "magnetic ground state among collinear orders", "method": {"name": "r²SCAN", "program": "dft", "known_error": "On metals with no moment on V to Ni or in an f shell in our tests, it told rightly whether a magnet has a net moment or is an antiferromagnet in 4 of 7, gave moments to 7 of 18 that have no magnetic order, and made weak magnets' moments several times too large."}, "notes": ["The moments are spins alone, and a site's is that within a sphere whose radius is about 0.4 of its atom's shortest bond.", "A label such as Sc1 counts that element's sites, in the structure's order.", "The values with spin–orbit coupling rest on a further run, with no atom moved and the spins started along c. All the others leave it out."], "caution": "Some of these results are doubtful; see the notes after them.", "structure": {"cell": {"a": 7.771, "c": 3.795}, "sites": [["Sc", "3f", 0.3913, 0, 0], ["Sc", "3g", 0.7592, 0, 0.5], ["Rh", "1a", 0, 0, 0], ["Te", "2d", "1/3", "2/3", 0.5]], "relaxed_in": "r²SCAN", "starting_structure": "a measured one from the Crystallography Open Database"}, "values": {"magnetic_order": "ferromagnetic", "kind_of_order_is_decided_in_this_method": false, "net_moment_μB_per_formula_unit": 0.99, "magnetisation_T": 0.058, "site_moments_μB": {"Sc1": 0.1, "Sc2": 0.07, "Rh": 0.06}, "spin_polarisation_at_fermi_level_percent": -14, "with_spin_orbit": {"net_spin_moment_μB_per_formula_unit": 0.98}, "without_it_on_the_same_k_points": {"net_spin_moment_μB_per_formula_unit": 0.98}, "list_of_orders": [{"order": "parallel spins", "energy_meV_per_magnetic_atom": 0}, {"order": "no moments", "energy_meV_per_magnetic_atom": 1.7}]}, "ground_state": {"method": "r²SCAN", "program": "dft", "energy_above_hull_meV_per_atom": 0}, "notes_on_the_results": {"notes": ["By their coarse meshes of k-points, the list's energies can be several meV off.", "The polarisation is averaged over about 0.1 eV, and is negative since it favours the minority spin.", "The magnetic order is undecided, since the lowest states are too close to rank with confidence. One of them has no moments, and the values are for another. The pairs that Te bridges at over 140° are Sc–Te–Sc at 5.73 Å (142°). DFT often gives a metal weak moments that the real one lacks, so this one's may not be real.", "This is the lowest state found from eight collinear starts. The list's distances and energies, per Sc or Rh atom, are from rougher runs with fewer k-points, on the structure relaxed from parallel spins. With the full k-points, and relaxed only where that promised a gain, the best other state lies 2.1 meV per Sc or Rh atom higher."]}}